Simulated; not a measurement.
{"formula": "NbFe3", "space_group": "P6_3/mmc", "property": "magnetic ground state among collinear orders", "method": {"name": "r²SCAN", "program": "dft", "known_error": "On metals of V to Ni other than oxides and halides in our tests, it told rightly whether a magnet has a net moment or is an antiferromagnet in 82 of 96, made strong magnets' net moments 14% too large on average, and gave moments to 13 of 22 that have no magnetic order. Its competing phases and elements may have used any of our builds. Put on one zero, their energies agreed within 0.13 meV per atom in nine of ten, but about one magnetic run in fifty ended in another state."}, "notes": ["The moments are spins alone, and a site's is that within a sphere whose radius is about 0.4 of its atom's shortest bond.", "A label such as Nb1 counts that element's sites, in the structure's order.", "Moments that are too large can reverse the polarisation's sign, as they do in iron.", "r²SCAN puts the magnetic metals Cr, Fe and Co too low in energy beside many of their compounds, so one that has been made can seem unstable, most of all where that element is among its competing phases.", "In our tests r²SCAN made most magnetic metals' net moments too large, a few by over half. A weak moment can be several times too large, and even a large one may not be real."], "caution": "Some of these results are doubtful; see the notes after them.", "structure": {"cell": {"a": 4.831, "c": 15.815}, "sites": [["Nb", "2c", "1/3", "2/3", 0.25], ["Nb", "4f", "1/3", "2/3", 0.0369], ["Fe", "2a", 0, 0, 0], ["Fe", "2b", 0, 0, 0.25], ["Fe", "2d", "1/3", "2/3", 0.75], ["Fe", "12k", 0.168, 0.336, 0.6229]], "relaxed_in": "r²SCAN", "starting_structure": "a calculated one from the Alexandria database"}, "values": {"magnetic_order": "ferrimagnetic", "kind_of_order_is_decided_in_this_method": true, "net_moment_μB_per_formula_unit": 6.16, "magnetisation_T": 1.35, "site_moments_μB": {"Nb1": -0.73, "Nb2": -0.61, "Fe1": 2.42, "Fe2": 2.66, "Fe3": 2.52, "Fe4": 2.44}, "spin_polarisation_at_fermi_level_percent": -10, "list_of_orders": [{"order": "parallel spins on Fe1, Fe2, Fe3 and Fe4 with Nb1 and Nb2 opposed", "energy_meV_per_magnetic_atom": 0}, {"order": "spins opposed in none of the Fe4–Fe4 pairs at 2.40 Å, half of the Fe1–Fe4 pairs at 2.40 Å, none of the Fe3–Fe4 pairs at 2.44 Å, none of the Fe2–Fe4 pairs at 2.45 Å and none of the Fe2–Fe3 pairs at 2.79 Å", "energy_meV_per_magnetic_atom": 20}, {"order": "spins opposed in none of the Fe4–Fe4 pairs at 2.40 Å, none of the Fe1–Fe4 pairs at 2.40 Å, none of the Fe3–Fe4 pairs at 2.44 Å, all of the Fe2–Fe4 pairs at 2.45 Å and all of the Fe2–Fe3 pairs at 2.79 Å", "energy_meV_per_magnetic_atom": 97}]}, "ground_state": {"method": "r²SCAN", "program": "dft", "energy_above_hull_meV_per_atom": 88}, "notes_on_the_results": {"notes": ["By their coarse meshes of k-points, the list's energies can be several meV off.", "The polarisation is averaged over about 0.1 eV, and is negative since it favours the minority spin.", "Another structure of this formula, one from the Materials Project in space group Fm-3m, lies 35 meV per atom below the crystal.", "This is the lowest state found from 17 collinear starts. The list's distances and energies, per Fe, are from rougher runs with fewer k-points, on the structure relaxed from parallel spins. With the two compared states relaxed and with the full k-points, the best other state whose large spins aren't parallel lies 17.9 meV per Fe higher. The list leaves out further states, from +123 up."]}}